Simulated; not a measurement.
{"series": "Guests in place of Mo at 1.1 and 5.0 Å in tetragonal MoSi₂(112)", "what_changes": "the guest", "about": "These values are gathered from the members' own records, and the series may have further members that aren't given here. A pair of members is compared in the methods that have both. The methods disagree on it if two put it in opposite orders, each by more than any stated margin, and it's otherwise too close to tell if one is within that margin. Signs are counted likewise. A percentage is null where the mean size is within the margin. Agreement between methods doesn't show that they're right.", "quantities": [{"quantity": "the formation energy at the inner site, in eV", "methods_and_checks": ["Plane-wave PAW DFT in VASP 6.6.1, with its usual datasets at 450 eV. rev-vdW-DF2 made the structures, from the proposals of the learned potential PET-MAD. RPBE, BEEF-vdW and r²SCAN+rVV10 are single points on those, with all lengths scaled to each one's own lattice. The face is an ideal one, in a small cell with no other defect, and energies are electronic unless they say otherwise. The outer site is that element's outermost, and the inner one the deepest that was calculated on the same sublattice, each with its depth under the face's outermost atoms. B, C, N, O, P, S, the halogens, Ga, As, In and Sb are counted from their hydrides less H2, H from H2, Mn from its free atom, and the rest from their solids. Our check against measurements, mostly quoted ones, had only lone atoms in pure metals, with no halogen and only two on a lattice site. It added the interstitials' zero-point energies. For the deepest H's energy against the enthalpy of solution in the bulk, in 14 cases (H), rev-vdW-DF2 was off by a mean 0.11 eV (24% of their mean size), and by 21% in the changes between them, which met our mark. The first figure is 42% in RPBE, 52% in BEEF-vdW and 23% in r²SCAN+rVV10. For the face's state against the deepest, beside the enthalpy of segregation, in 15 cases (C, S, Si and H), rev-vdW-DF2 was off by a mean 0.29 eV (23% of their mean size), and by 56% in the changes between them, which missed our mark. The first figure is 25% in RPBE, 25% in BEEF-vdW and 30% in r²SCAN+rVV10. Those on a lattice site were off by 0.70 eV (50%) and 0.75 eV (79%), against measurements that we had marked beforehand as weak."], "members": [{"member": "H", "note": "At 1.1 Å the guest lies 2.4 Å off the site, at the side of the vacancy, whose own cost these energies include. At 5.0 Å the guest lies 1.5 Å off the site, at the side of the vacancy, whose own cost these energies include. The state at 1.1 Å isn't the lowest that was found. A structure with the guest over 2.4 Å from the site lies 0.39 eV lower, in rev-vdW-DF2 on the structures' mesh, and such structures weren't sought for themselves.", "rev-vdW-DF2": 3.85, "RPBE": 3.95, "BEEF-vdW": 4.24, "r²SCAN+rVV10": 4.28}, {"member": "B", "note": "At 1.1 Å the guest lies 1.1 Å off the site, beside or over the vacancy, rather than in it. At 5.0 Å the guest lies 1.3 Å off the site, beside or over the vacancy, rather than in it. The state at 1.1 Å isn't the lowest that was found. A structure with one of the film's atoms moved by over 1.5 Å lies 0.57 eV lower, in rev-vdW-DF2 on the structures' mesh, and such structures weren't sought for themselves. The state at 3.1 Å has one of the film's atoms 1.3 Å off its site, so its energy includes that rearrangement. The state at 3.1 Å isn't the lowest that was found. A structure with the guest over 2.4 Å from the site lies 0.06 eV lower, in rev-vdW-DF2 on the structures' mesh, and such structures weren't sought for themselves. The state at 5.0 Å isn't the lowest that was found. A structure with the guest over 2.4 Å from the site lies 0.98 eV lower, in rev-vdW-DF2 on the structures' mesh, and such structures weren't sought for themselves.", "rev-vdW-DF2": 3.96, "RPBE": 4.22, "BEEF-vdW": 4.34, "r²SCAN+rVV10": 4.59}, {"member": "N", "note": "At 1.1 Å the guest lies 1.6 Å off the site, beside or over the vacancy, rather than in it. At 5.0 Å the guest lies 1.3 Å off the site, beside or over the vacancy, rather than in it.", "rev-vdW-DF2": 4.78, "RPBE": 5.32, "BEEF-vdW": 5.22, "r²SCAN+rVV10": 5.31}, {"member": "O", "note": "At 1.1 Å the guest lies 1.3 Å off the site, beside or over the vacancy, rather than in it. At 5.0 Å the guest lies 1.2 Å off the site, beside or over the vacancy, rather than in it. The state at 1.1 Å isn't the lowest that was found. A structure with the guest over 2.4 Å from the site lies 1.14 eV lower, in rev-vdW-DF2 on the structures' mesh, and such structures weren't sought for themselves.", "rev-vdW-DF2": 3.63, "RPBE": 4.18, "BEEF-vdW": 4.07, "r²SCAN+rVV10": 4.04}, {"member": "F", "note": "At 1.1 Å the guest lies 1.8 Å off the site, beside or over the vacancy, rather than in it. At 5.0 Å the guest lies 1.1 Å off the site, beside or over the vacancy, rather than in it. The state at 1.1 Å isn't the lowest that was found. A structure with the guest over 2.4 Å from the site lies 1.05 eV lower, in rev-vdW-DF2 on the structures' mesh, and such structures weren't sought for themselves.", "rev-vdW-DF2": 4.13, "RPBE": 4.62, "BEEF-vdW": 4.56, "r²SCAN+rVV10": 4.51}, {"member": "Mg", "note": "At 1.1 Å the guest lies 1.1 Å off the site, beside or over the vacancy, rather than in it. The state at 3.1 Å has one of the film's atoms 1.5 Å off its site, so its energy includes that rearrangement.", "rev-vdW-DF2": 2.83, "RPBE": 2.92, "BEEF-vdW": 3.02, "r²SCAN+rVV10": 3.24}, {"member": "Al", "rev-vdW-DF2": 2.8, "RPBE": 2.78, "BEEF-vdW": 2.86, "r²SCAN+rVV10": 3.15}, {"member": "Si", "note": "At 1.1 Å the guest lies 1.3 Å off the site, beside or over the vacancy, rather than in it. The state at 1.1 Å has one of the film's atoms 1.2 Å off its site, so its energy includes that rearrangement.", "rev-vdW-DF2": 4.03, "RPBE": 4.02, "BEEF-vdW": 4.16, "r²SCAN+rVV10": 4.63}, {"member": "P", "note": "At 1.1 Å the guest lies 2.2 Å off the site, beside or over the vacancy, rather than in it. The state at 3.1 Å isn't the lowest that was found. A structure with one of the film's atoms moved by over 1.5 Å lies 0.53 eV lower, in rev-vdW-DF2 on the structures' mesh, and such structures weren't sought for themselves.", "rev-vdW-DF2": 4.1, "RPBE": 4.62, "BEEF-vdW": 4.46, "r²SCAN+rVV10": 5.02}, {"member": "S", "note": "At 1.1 Å the guest lies 2.4 Å off the site, beside or over the vacancy, rather than in it. At 5.0 Å the guest lies 0.9 Å off the site, beside or over the vacancy, rather than in it. The state at 1.1 Å isn't the lowest that was found. A structure with the guest over 2.4 Å from the site lies 0.44 eV lower, in rev-vdW-DF2 on the structures' mesh, and such structures weren't sought for themselves.", "rev-vdW-DF2": 4.45, "RPBE": 5.13, "BEEF-vdW": 4.95, "r²SCAN+rVV10": 5.31}, {"member": "Cl", "note": "At 5.0 Å the guest lies 0.9 Å off the site, beside or over the vacancy, rather than in it.", "rev-vdW-DF2": 6.27, "RPBE": 7.05, "BEEF-vdW": 6.91, "r²SCAN+rVV10": 7.14}, {"member": "Sc", "rev-vdW-DF2": 1.27, "RPBE": 1.5, "BEEF-vdW": 1.46, "r²SCAN+rVV10": 1.73}, {"member": "Ti"}, {"member": "Ni", "note": "The state at 1.1 Å isn't the lowest that was found. A structure with one of the film's atoms moved by over 1.5 Å lies 0.35 eV lower, in rev-vdW-DF2 on the structures' mesh, and such structures weren't sought for themselves.", "rev-vdW-DF2": 1.83, "RPBE": 1.8, "BEEF-vdW": 1.87, "r²SCAN+rVV10": 2.15}, {"member": "Cu", "note": "The state at 1.1 Å isn't the lowest that was found. A structure with one of the film's atoms moved by over 1.5 Å lies 0.47 eV lower, in rev-vdW-DF2 on the structures' mesh, and such structures weren't sought for themselves.", "rev-vdW-DF2": 2.85, "RPBE": 2.83, "BEEF-vdW": 2.96, "r²SCAN+rVV10": 3.21}, {"member": "Zn", "note": "At 1.1 Å the guest lies 1.6 Å off the site, beside or over the vacancy, rather than in it. The state at 1.1 Å isn't the lowest that was found. A structure with one of the film's atoms moved by over 1.5 Å lies 0.10 eV lower, in rev-vdW-DF2 on the structures' mesh, and such structures weren't sought for themselves.", "rev-vdW-DF2": 3.33, "RPBE": 3.34, "BEEF-vdW": 3.47, "r²SCAN+rVV10": 3.71}, {"member": "Ga", "note": "At 1.1 Å the guest lies 2.4 Å off the site, beside or over the vacancy, rather than in it.", "rev-vdW-DF2": 2.15, "RPBE": 2.49, "BEEF-vdW": 2.43, "r²SCAN+rVV10": 2.54}, {"member": "Ge", "note": "At 1.1 Å the guest lies 2.4 Å off the site, beside or over the vacancy, rather than in it. The state at 1.1 Å isn't the lowest that was found. A structure with the guest over 2.4 Å from the site lies 0.34 eV lower, in rev-vdW-DF2 on the structures' mesh, and such structures weren't sought for themselves.", "rev-vdW-DF2": 4.39, "RPBE": 4.43, "BEEF-vdW": 4.6, "r²SCAN+rVV10": 5.06}, {"member": "As", "note": "At 1.1 Å the guest lies 2.3 Å off the site, beside or over the vacancy, rather than in it. The state at 1.1 Å isn't the lowest that was found. A structure with the guest over 2.4 Å from the site lies 0.25 eV lower, in rev-vdW-DF2 on the structures' mesh, and such structures weren't sought for themselves.", "rev-vdW-DF2": 3.86, "RPBE": 4.42, "BEEF-vdW": 4.23, "r²SCAN+rVV10": 4.89}, {"member": "Br", "note": "The state at 3.1 Å isn't the lowest that was found. A structure with one of the film's atoms moved by over 1.5 Å lies 2.45 eV lower, in rev-vdW-DF2 on the structures' mesh, and such structures weren't sought for themselves. The state at 5.0 Å isn't the lowest that was found. A structure with one of the film's atoms moved by over 1.5 Å lies 0.70 eV lower, in rev-vdW-DF2 on the structures' mesh, and such structures weren't sought for themselves.", "rev-vdW-DF2": 6.98, "RPBE": 7.78, "BEEF-vdW": 7.65, "r²SCAN+rVV10": 8.07}, {"member": "Zr", "rev-vdW-DF2": 1.05, "RPBE": 1.18, "BEEF-vdW": 1.21, "r²SCAN+rVV10": 1.4}, {"member": "Nb", "BEEF-vdW": 0.3}, {"member": "Ru", "rev-vdW-DF2": 0.07, "RPBE": 0.04, "BEEF-vdW": 0.04, "r²SCAN+rVV10": 0.08}, {"member": "Rh", "BEEF-vdW": 0.5}, {"member": "Pd", "note": "The state at 1.1 Å isn't the lowest that was found. A structure with one of the film's atoms moved by over 1.5 Å lies 0.36 eV lower, in rev-vdW-DF2 on the structures' mesh, and such structures weren't sought for themselves.", "rev-vdW-DF2": 1.63, "RPBE": 1.69, "BEEF-vdW": 1.83, "r²SCAN+rVV10": 1.99}, {"member": "Ag", "note": "The state at 1.1 Å isn't the lowest that was found. A structure with one of the film's atoms moved by over 1.5 Å lies 0.51 eV lower, in rev-vdW-DF2 on the structures' mesh, and such structures weren't sought for themselves.", "rev-vdW-DF2": 3.59, "RPBE": 3.73, "BEEF-vdW": 3.93, "r²SCAN+rVV10": 4.13}, {"member": "In", "note": "The state at 3.1 Å isn't the lowest that was found. A structure with one of the film's atoms moved by over 1.5 Å lies 0.04 eV lower, in rev-vdW-DF2 on the structures' mesh, and such structures weren't sought for themselves.", "rev-vdW-DF2": 2.38, "RPBE": 2.91, "BEEF-vdW": 2.74, "r²SCAN+rVV10": 2.87}, {"member": "Sn", "note": "The state at 3.1 Å isn't the lowest that was found. A structure with one of the film's atoms moved by over 1.5 Å lies 0.05 eV lower, in rev-vdW-DF2 on the structures' mesh, and such structures weren't sought for themselves.", "rev-vdW-DF2": 4.83, "RPBE": 4.97, "BEEF-vdW": 5.08, "r²SCAN+rVV10": 5.43}, {"member": "Sb", "note": "The state at 3.1 Å isn't the lowest that was found. A structure with one of the film's atoms moved by over 1.5 Å lies 0.91 eV lower, in rev-vdW-DF2 on the structures' mesh, and such structures weren't sought for themselves.", "rev-vdW-DF2": 3.99, "RPBE": 4.53, "BEEF-vdW": 4.33, "r²SCAN+rVV10": 4.82}, {"member": "I", "note": "The state at 3.1 Å isn't the lowest that was found. A structure with one of the film's atoms moved by over 1.5 Å lies 3.69 eV lower, in rev-vdW-DF2 on the structures' mesh, and such structures weren't sought for themselves. The state at 5.0 Å isn't the lowest that was found. A structure with one of the film's atoms moved by over 1.5 Å lies 0.40 eV lower, in rev-vdW-DF2 on the structures' mesh, and such structures weren't sought for themselves.", "rev-vdW-DF2": 7.28, "RPBE": 8.1, "BEEF-vdW": 7.9, "r²SCAN+rVV10": 8.52}, {"member": "Hf", "rev-vdW-DF2": 1.06, "RPBE": 1.2, "BEEF-vdW": 1.22, "r²SCAN+rVV10": 1.34}, {"member": "Ta"}, {"member": "W"}, {"member": "Ir"}, {"member": "Pt", "rev-vdW-DF2": 1.29, "RPBE": 1.32, "BEEF-vdW": 1.43, "r²SCAN+rVV10": 1.57}]}, {"quantity": "the energy at the outer site over that at the inner, in eV", "methods_and_checks": ["Plane-wave PAW DFT in VASP 6.6.1, with its usual datasets at 450 eV. rev-vdW-DF2 made the structures, from the proposals of the learned potential PET-MAD. RPBE, BEEF-vdW and r²SCAN+rVV10 are single points on those, with all lengths scaled to each one's own lattice. The face is an ideal one, in a small cell with no other defect, and energies are electronic unless they say otherwise. The outer site is that element's outermost, and the inner one the deepest that was calculated on the same sublattice, each with its depth under the face's outermost atoms. B, C, N, O, P, S, the halogens, Ga, As, In and Sb are counted from their hydrides less H2, H from H2, Mn from its free atom, and the rest from their solids. Our check against measurements, mostly quoted ones, had only lone atoms in pure metals, with no halogen and only two on a lattice site. It added the interstitials' zero-point energies. For the deepest H's energy against the enthalpy of solution in the bulk, in 14 cases (H), rev-vdW-DF2 was off by a mean 0.11 eV (24% of their mean size), and by 21% in the changes between them, which met our mark. The first figure is 42% in RPBE, 52% in BEEF-vdW and 23% in r²SCAN+rVV10. For the face's state against the deepest, beside the enthalpy of segregation, in 15 cases (C, S, Si and H), rev-vdW-DF2 was off by a mean 0.29 eV (23% of their mean size), and by 56% in the changes between them, which missed our mark. The first figure is 25% in RPBE, 25% in BEEF-vdW and 30% in r²SCAN+rVV10. Those on a lattice site were off by 0.70 eV (50%) and 0.75 eV (79%), against measurements that we had marked beforehand as weak."], "members": [{"member": "H", "note": "At 1.1 Å the guest lies 2.4 Å off the site, at the side of the vacancy, whose own cost these energies include. At 5.0 Å the guest lies 1.5 Å off the site, at the side of the vacancy, whose own cost these energies include. The state at 1.1 Å isn't the lowest that was found. A structure with the guest over 2.4 Å from the site lies 0.39 eV lower, in rev-vdW-DF2 on the structures' mesh, and such structures weren't sought for themselves.", "rev-vdW-DF2": -0.87, "RPBE": -0.8, "BEEF-vdW": -1.08, "r²SCAN+rVV10": -0.95}, {"member": "B", "note": "At 1.1 Å the guest lies 1.1 Å off the site, beside or over the vacancy, rather than in it. At 5.0 Å the guest lies 1.3 Å off the site, beside or over the vacancy, rather than in it. The state at 1.1 Å isn't the lowest that was found. A structure with one of the film's atoms moved by over 1.5 Å lies 0.57 eV lower, in rev-vdW-DF2 on the structures' mesh, and such structures weren't sought for themselves. The state at 3.1 Å has one of the film's atoms 1.3 Å off its site, so its energy includes that rearrangement. The state at 3.1 Å isn't the lowest that was found. A structure with the guest over 2.4 Å from the site lies 0.06 eV lower, in rev-vdW-DF2 on the structures' mesh, and such structures weren't sought for themselves. The state at 5.0 Å isn't the lowest that was found. A structure with the guest over 2.4 Å from the site lies 0.98 eV lower, in rev-vdW-DF2 on the structures' mesh, and such structures weren't sought for themselves.", "rev-vdW-DF2": -1.1, "RPBE": -1.03, "BEEF-vdW": -1.22, "r²SCAN+rVV10": -1.26}, {"member": "N", "note": "At 1.1 Å the guest lies 1.6 Å off the site, beside or over the vacancy, rather than in it. At 5.0 Å the guest lies 1.3 Å off the site, beside or over the vacancy, rather than in it.", "rev-vdW-DF2": -1.95, "RPBE": -1.96, "BEEF-vdW": -2.14, "r²SCAN+rVV10": -2.09}, {"member": "O", "note": "At 1.1 Å the guest lies 1.3 Å off the site, beside or over the vacancy, rather than in it. At 5.0 Å the guest lies 1.2 Å off the site, beside or over the vacancy, rather than in it. The state at 1.1 Å isn't the lowest that was found. A structure with the guest over 2.4 Å from the site lies 1.14 eV lower, in rev-vdW-DF2 on the structures' mesh, and such structures weren't sought for themselves.", "rev-vdW-DF2": -1.03, "RPBE": -0.96, "BEEF-vdW": -1.13, "r²SCAN+rVV10": -0.98}, {"member": "F", "note": "At 1.1 Å the guest lies 1.8 Å off the site, beside or over the vacancy, rather than in it. At 5.0 Å the guest lies 1.1 Å off the site, beside or over the vacancy, rather than in it. The state at 1.1 Å isn't the lowest that was found. A structure with the guest over 2.4 Å from the site lies 1.05 eV lower, in rev-vdW-DF2 on the structures' mesh, and such structures weren't sought for themselves.", "rev-vdW-DF2": -1.65, "RPBE": -1.68, "BEEF-vdW": -1.87, "r²SCAN+rVV10": -1.69}, {"member": "Mg", "note": "At 1.1 Å the guest lies 1.1 Å off the site, beside or over the vacancy, rather than in it. The state at 3.1 Å has one of the film's atoms 1.5 Å off its site, so its energy includes that rearrangement.", "rev-vdW-DF2": -0.62, "r²SCAN+rVV10": -0.6}, {"member": "Al", "rev-vdW-DF2": -0.33, "RPBE": -0.23, "BEEF-vdW": -0.29}, {"member": "Si", "note": "At 1.1 Å the guest lies 1.3 Å off the site, beside or over the vacancy, rather than in it. The state at 1.1 Å has one of the film's atoms 1.2 Å off its site, so its energy includes that rearrangement.", "rev-vdW-DF2": -0.96, "RPBE": -0.89, "BEEF-vdW": -0.95, "r²SCAN+rVV10": -1.09}, {"member": "P", "note": "At 1.1 Å the guest lies 2.2 Å off the site, beside or over the vacancy, rather than in it. The state at 3.1 Å isn't the lowest that was found. A structure with one of the film's atoms moved by over 1.5 Å lies 0.53 eV lower, in rev-vdW-DF2 on the structures' mesh, and such structures weren't sought for themselves.", "rev-vdW-DF2": -2.12, "RPBE": -2.19, "BEEF-vdW": -2.24, "r²SCAN+rVV10": -2.61}, {"member": "S", "note": "At 1.1 Å the guest lies 2.4 Å off the site, beside or over the vacancy, rather than in it. At 5.0 Å the guest lies 0.9 Å off the site, beside or over the vacancy, rather than in it. The state at 1.1 Å isn't the lowest that was found. A structure with the guest over 2.4 Å from the site lies 0.44 eV lower, in rev-vdW-DF2 on the structures' mesh, and such structures weren't sought for themselves.", "rev-vdW-DF2": -2.5, "RPBE": -2.62, "BEEF-vdW": -2.72, "r²SCAN+rVV10": -2.96}, {"member": "Sc", "rev-vdW-DF2": -0.88, "RPBE": -0.89, "BEEF-vdW": -0.9, "r²SCAN+rVV10": -1.05}, {"member": "Ti", "RPBE": -0.42}, {"member": "Ni", "note": "The state at 1.1 Å isn't the lowest that was found. A structure with one of the film's atoms moved by over 1.5 Å lies 0.35 eV lower, in rev-vdW-DF2 on the structures' mesh, and such structures weren't sought for themselves.", "rev-vdW-DF2": -0.77, "RPBE": -0.69, "BEEF-vdW": -0.77, "r²SCAN+rVV10": -0.77}, {"member": "Cu", "note": "The state at 1.1 Å isn't the lowest that was found. A structure with one of the film's atoms moved by over 1.5 Å lies 0.47 eV lower, in rev-vdW-DF2 on the structures' mesh, and such structures weren't sought for themselves.", "rev-vdW-DF2": -0.57}, {"member": "Zn", "note": "At 1.1 Å the guest lies 1.6 Å off the site, beside or over the vacancy, rather than in it. The state at 1.1 Å isn't the lowest that was found. A structure with one of the film's atoms moved by over 1.5 Å lies 0.10 eV lower, in rev-vdW-DF2 on the structures' mesh, and such structures weren't sought for themselves.", "rev-vdW-DF2": -0.66, "RPBE": -0.6, "BEEF-vdW": -0.69, "r²SCAN+rVV10": -0.67}, {"member": "Ga", "note": "At 1.1 Å the guest lies 2.4 Å off the site, beside or over the vacancy, rather than in it.", "rev-vdW-DF2": -1.08, "RPBE": -1.01, "BEEF-vdW": -1.15, "r²SCAN+rVV10": -1.05}, {"member": "Ge", "note": "At 1.1 Å the guest lies 2.4 Å off the site, beside or over the vacancy, rather than in it. The state at 1.1 Å isn't the lowest that was found. A structure with the guest over 2.4 Å from the site lies 0.34 eV lower, in rev-vdW-DF2 on the structures' mesh, and such structures weren't sought for themselves.", "rev-vdW-DF2": -1.78, "RPBE": -1.74, "BEEF-vdW": -1.89, "r²SCAN+rVV10": -1.99}, {"member": "As", "note": "At 1.1 Å the guest lies 2.3 Å off the site, beside or over the vacancy, rather than in it. The state at 1.1 Å isn't the lowest that was found. A structure with the guest over 2.4 Å from the site lies 0.25 eV lower, in rev-vdW-DF2 on the structures' mesh, and such structures weren't sought for themselves.", "rev-vdW-DF2": -2.4, "RPBE": -2.48, "BEEF-vdW": -2.55, "r²SCAN+rVV10": -2.98}, {"member": "Zr", "rev-vdW-DF2": -0.86, "RPBE": -0.88, "BEEF-vdW": -0.89, "r²SCAN+rVV10": -1.05}, {"member": "Nb", "rev-vdW-DF2": -0.23, "r²SCAN+rVV10": -0.29}, {"member": "Ru", "rev-vdW-DF2": -0.39, "RPBE": -0.37, "BEEF-vdW": -0.38, "r²SCAN+rVV10": -0.39}, {"member": "Rh", "rev-vdW-DF2": -0.74, "RPBE": -0.69, "BEEF-vdW": -0.72, "r²SCAN+rVV10": -0.75}, {"member": "Pd", "note": "The state at 1.1 Å isn't the lowest that was found. A structure with one of the film's atoms moved by over 1.5 Å lies 0.36 eV lower, in rev-vdW-DF2 on the structures' mesh, and such structures weren't sought for themselves.", "rev-vdW-DF2": -0.91, "RPBE": -0.86, "BEEF-vdW": -0.92, "r²SCAN+rVV10": -0.95}, {"member": "Ag", "note": "The state at 1.1 Å isn't the lowest that was found. A structure with one of the film's atoms moved by over 1.5 Å lies 0.51 eV lower, in rev-vdW-DF2 on the structures' mesh, and such structures weren't sought for themselves.", "rev-vdW-DF2": -0.87, "RPBE": -0.83, "BEEF-vdW": -0.91, "r²SCAN+rVV10": -0.88}, {"member": "Hf", "rev-vdW-DF2": -0.69, "RPBE": -0.72, "BEEF-vdW": -0.71, "r²SCAN+rVV10": -0.84}, {"member": "Ta", "rev-vdW-DF2": -0.21, "RPBE": -0.23, "BEEF-vdW": -0.21}, {"member": "W", "rev-vdW-DF2": 0.02, "RPBE": 0.02, "BEEF-vdW": 0.03, "r²SCAN+rVV10": 0.02}, {"member": "Ir", "rev-vdW-DF2": -0.66, "RPBE": -0.63, "BEEF-vdW": -0.65, "r²SCAN+rVV10": -0.67}, {"member": "Pt", "rev-vdW-DF2": -0.99, "RPBE": -0.95, "BEEF-vdW": -0.99, "r²SCAN+rVV10": -1.04}]}]}